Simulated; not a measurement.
{"formula": "Fr3LaF6", "space_group": "C2/m", "property": "electric field gradients and quadrupole couplings", "method": {"name": "r²SCAN", "program": "dft", "known_error": "In our tests on 74 crystals, 83 quadrupole couplings of various elements lay typically 10% from the measured ones, and within 25% four times in five, though small ones can be far off."}, "notes": ["The gradients are for atoms at rest. Vzz is the tensor's principal value of largest size. A coupling is the size of eQVzz/h, for the isotope's tabulated quadrupole moment Q (Stone, IAEA, INDC(NDS)-0833, 2021). A site's number counts its element's sites in the structure's order.", "We haven't compared a gradient at Fr1 and Fr2 with measurement, so the known error doesn't cover it.", "The values leave out spin–orbit coupling.", "The remaining notes are on the crystal's structure and ground state.", "Nearly all the compounds of Fr from which the hull is built are copies of like elements' compounds, so a missing competing phase is likelier than usual.", "The gap of a halide in r²SCAN is typically 25 to 35% too narrow, by our tests.", "With spin–orbit coupling a gap in r²SCAN is usually too narrow, so it needn't be nearer the real one than the gap without."], "caution": "Some of these results are doubtful; see the notes after them.", "values": {"sites": {"Fr1": {"Vzz_1e21_V_per_m2": -14.2, "asymmetry": 0.32}, "Fr2": {"Vzz_1e21_V_per_m2": -13.8, "asymmetry": 0.81}, "La": {"Vzz_1e21_V_per_m2": -2.83, "asymmetry": 0.95, "Vzz_axis": "along a", "isotope": "139La", "quadrupole_coupling_size_MHz": 14.1, "highest_NQR_line_MHz": 2.72}, "F1": {"Vzz_1e21_V_per_m2": 0.53, "asymmetry": 0.39}, "F2": {"Vzz_1e21_V_per_m2": 0.49, "asymmetry": 0.81}}}, "structure": {"cell": {"a": 12.303, "b": 7.14, "c": 7.366, "beta": 123.88}, "sites": [["Fr", "2a", 0, 0, 0], ["Fr", "4i", 0.2452, 0, 0.7292], ["La", "2d", 0, 0.5, 0.5], ["F", "4i", 0.2903, 0, 0.1797], ["F", "8j", 0.0677, 0.2726, 0.3559]], "relaxed_in": "r²SCAN", "starting_structure": "a guess, made by putting other elements into another crystal's structure, with its cell estimated from like compounds, by learned potentials and a fit to DFT's volumes"}, "ground_state": {"method": "r²SCAN", "program": "dft", "energy_above_hull_meV_per_atom": 21, "magnetic_order": "none"}, "notes_on_the_results": {"notes": ["Where the asymmetry is near 1, Vzz's sign and axis say little."]}, "run_times": {"this_property": ["r²SCAN single point with electric field gradients (10 atoms, 144 k-points): 20 s on 4 vCPUs (Intel Xeon)."]}}